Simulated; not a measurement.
{"formula": "Ru6PdP4", "space_group": "P-6m2", "property": "Mössbauer parameters", "of": {"nucleus": "99Ru"}, "method": {"name": "r²SCAN", "program": "dft", "known_error": "In our tests its isomer shifts missed 11 measured ones by 0.06 mm/s on average, of a range of 1.9."}, "notes": ["The parameters are for atoms at rest. Velocities are for the γ ray of 89.4 keV. The coupling is eQVzz, for the excited level's tabulated quadrupole moment Q of +231 mb (Stone, IAEA, INDC(NDS)-0833, 2021). A site's number counts its element's sites in the structure's order.", "The isomer shift is against Ru metal, from the density at the nucleus by a straight line that is fitted to the measured shifts of 11 sites. Four of those are complex ions, which we calculated in salts of our own choice. We haven't compared this nucleus's calculated couplings with measured ones.", "Where the asymmetry is near 1, the signs and Vzz's axis say little."], "values": {"sites": {"Ru1": {"isomer_shift_mm_per_s": -0.42, "quadrupole_coupling_mm_per_s": -0.62, "Vzz_1e21_V_per_m2": -7.96, "asymmetry": 0.05, "Vzz_axis": "at right angles to c (towards a neighbouring P)"}, "Ru2": {"isomer_shift_mm_per_s": -0.48, "quadrupole_coupling_mm_per_s": -0.43, "Vzz_1e21_V_per_m2": -5.51, "asymmetry": 0.89, "Vzz_axis": "at right angles to c"}}, "mean_isomer_shift_mm_per_s": -0.45}, "structure": {"cell": {"a": 7, "c": 3.483}, "sites": [["Ru", "3j", 0.5376, 0.4624, 0], ["Ru", "3k", 0.1933, 0.8067, 0.5], ["Pd", "1a", 0, 0, 0], ["P", "1c", "1/3", "2/3", 0], ["P", "3k", 0.8165, 0.1835, 0.5]], "relaxed_in": "r²SCAN", "starting_structure": "a calculated one from the Alexandria database"}, "ground_state": {"method": "r²SCAN", "program": "dft", "energy_above_hull_meV_per_atom": 91, "magnetic_order": "none"}, "notes_on_the_results": {"notes": ["By Löwdin's projections, Ru1's d orbitals hold 7.39 electrons, and dxy + dx²−y² − (dxz + dyz)/2 − dz² is −0.07, with z along the axis of Vzz; Ru2's d orbitals hold 7.45 electrons, and dxy + dx²−y² − (dxz + dyz)/2 − dz² is +0.11, with z along the axis of Vzz. These counts move charge from anions to cations, so they compare only between sites with like neighbours, and to about 0.03 electron. A positive imbalance makes Vzz more positive, but uneven p orbitals, which aren't counted, often outweigh it."]}, "run_times": {"this_property": ["r²SCAN single point with electric field gradients, 2 runs (11 atoms): 45 s (686 k-points) and 74 s (1,458 k-points) on 4 vCPUs (Intel Xeon).", "r²SCAN single point (11 atoms, 686 k-points): 46 s on 4 vCPUs (Intel Xeon).", "Together these used 11 vCPU-minutes."]}}